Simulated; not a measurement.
{"formula": "Tl2TeI2Br4", "space_group": "I4/m", "property": "band gap", "method": {"name": "HSE06, without phonons or spin–orbit coupling, but for the values that name the coupling", "program": "dft", "known_error": "In our tests on 150 semiconductors to which it gave 1 to 4 eV, HSE06 missed the measured gap by 0.3 eV on average, and was up to about 1 eV too narrow in ionic ones."}, "notes": ["The change that spin–orbit coupling makes to the gap is from HSE06 made self-consistent with it.", "In our tests on five halides of Tl or Pb, HSE06's gap with the coupling was 0.4 to 1.0 eV narrower than the measured one.", "Coordinates of k are in the reciprocal axes of the conventional cell."], "structure": {"cell": {"a": 7.349, "c": 11.533}, "sites": [["Tl", "4d", 0, 0.5, 0.25], ["Te", "2a", 0, 0, 0], ["I", "4e", 0, 0, 0.2553], ["Br", "8h", 0.1905, 0.3158, 0]], "relaxed_in": "r²SCAN+rVV10", "starting_structure": "a calculated one, made by putting other elements into a structure from the Materials Project or the Crystallography Open Database and relaxing it with the learned potential PET-OMat"}, "values": {"band_gap_eV": 2.27, "gap_type": "indirect", "valence_top_at": "zone-boundary point k = (0, 0, 1)", "conduction_bottom_at": "zone-boundary point k = (0.5, 0, 0.5)", "least_direct_gap_eV": 2.61, "least_direct_gap_at": "zone-boundary point k = (0.5, 0, 0.5)", "band_gap_with_spin_orbit_eV": 2.16, "least_direct_gap_with_spin_orbit_eV": 2.42}, "ground_state": {"method": "r²SCAN+rVV10", "program": "dft", "energy_above_hull_meV_per_atom": 5, "band_gap_eV": 1.92, "band_gap_with_spin_orbit_eV": 1.82, "magnetic_order": "none"}, "run_times": {"this_property": ["HSE06 single point with band energies, 2 runs (9 atoms): 10 s (16 k-points, bands at 1 k-point) and 18 s (3×3×3 k-mesh, bands at 6 k-points) on 16 vCPUs (Intel Xeon).", "HSE06+SOC single point with band energies (9 atoms, 16 k-points, bands at 1 k-point): 94 s on 16 vCPUs (Intel Xeon).", "Together these used 33 vCPU-minutes."]}}